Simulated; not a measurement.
{"formula": "MnFe5", "space_group": "Cm", "property": "plasma frequency and Fermi velocity", "method": {"name": "r²SCAN", "program": "The DFT code and BoltzTraP2 26.3.1", "known_error": "In our tests on 28 metals, its plasma frequencies missed the measured ones by 13% in the median and were mostly too high, most of all in the magnets Fe and FeSn, at 1.7 and 2.6 times the measured."}, "notes": ["BoltzTraP2 interpolated the bands from 1990 irreducible k-points. The sums over the Fermi surface are at 300 K, without spin–orbit coupling. The plasma frequency is Drude's, unscreened. All electrons are taken to have one mean free path λ, which isn't calculated. Correlations that make electrons heavier are left out.", "These are the figures of the magnetic order that is given, and can change much with that order.", "The remaining notes are on the crystal's structure and ground state.", "r²SCAN puts the magnetic metals Cr, Fe and Co too low in energy beside many of their compounds, so one that has been made can seem unstable, most of all where that element is among its competing phases.", "r²SCAN can give a metal moments that are too large, or that the real one lacks, and can choose the wrong order."], "values": {"plasma_frequency_eV": 6.0, "rms_fermi_velocity_1e5_m_per_s": 5.11, "resistivity_times_mean_free_path_1e-16_ohm_m2": 9.56, "lowest_plasma_frequency_eV": 5.6, "highest_plasma_frequency_eV": 6.48, "resistivity_times_mean_free_path_along_best_axis_1e-16_ohm_m2": 7.75, "resistivity_times_mean_free_path_along_worst_axis_1e-16_ohm_m2": 12.7, "spin_polarisation_of_current_percent": 72}, "structure": {"cell": {"a": 9.824, "b": 2.463, "c": 6.408, "beta": 103.04}, "sites": [["Mn", "2a", 0, 0, 0], ["Fe", "2a", 0.071, 0, 0.6425], ["Fe", "2a", 0.3292, 0, 0.6586], ["Fe", "2a", 0.4052, 0, 0.3135], ["Fe", "2a", 0.6633, 0, 0.329], ["Fe", "2a", 0.739, 0, 0.9777]], "relaxed_in": "r²SCAN", "starting_structure": "a calculated one from the Alexandria database"}, "ground_state": {"method": "r²SCAN", "program": "dft", "energy_above_hull_meV_per_atom": 149, "magnetic_order": "ferromagnetic"}, "notes_on_the_results": {"notes": ["The plasma frequency is 6.48 eV along b, 5.89 at 4° from the normal to the ab plane and 5.60 at 4° from a, with a root mean square of 6.00.", "The resistivity times λ is 7.75 × 10⁻¹⁶ Ω m² along b, 9.43 at 6° from c and 12.7 at 6° from the normal to the bc plane, with a harmonic mean of 9.56.", "The mean plasma frequency is 5.57 eV for the majority spin and 2.23 eV for the minority spin, which add in squares. In these sums the two spins have 0.14 and 0.52 states per eV and atom, with root-mean-square velocities of 10.3 and 2.14 × 10⁵ m/s. With one relaxation time, the current's spin polarisation is 72%, in favour of the majority spin."]}, "run_times": {"this_property": ["r²SCAN single point with band energies, 9 runs (6 atoms, 1,152 k-points, spin-polarised): from 29 s (bands at 264 k-points) to 36 s (bands at 497 k-points) on 16 vCPUs (AMD EPYC), summing to 4.8 min.", "BoltzTraP2, band interpolation and Boltzmann transport, 3 runs (6 atoms, 11 bands): from 18 s (841 irreducible k-points) to 49 s (1,990 irreducible k-points) on 4 vCPUs (AMD EPYC), summing to 86 s.", "Together these used 83 vCPU-minutes."]}}